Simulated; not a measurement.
{"formula": "Tl4Ho3PuS8", "space_group": "R-3m", "property": "magnetic ground state among collinear orders", "method": {"name": "r²SCAN+rVV10", "program": "our DFT code", "known_error": "On compounds of Ce, Yb and the actinides in our tests, it told rightly whether a magnet has a net moment or is an antiferromagnet in 29 of 41, and gave moments to 30 of 43 that have no magnetic order."}, "notes": ["The moments are spins alone, and a site's is that within a sphere whose radius is about 0.4 of its atom's shortest bond.", "The values with spin–orbit coupling rest on a further run, with no atom moved and the spins started along c. All the others leave it out. That run, and the one without it on the same k-points, are VASP's in r²SCAN, since our DFT code can't add it with our PAW files that hold 4f electrons in the core. VASP's hold them there too. A small change in an actinide's spin doesn't show that the coupling matters little.", "Ho is calculated as trivalent, with its 4f electrons held in the core, so their moment and levels are left out. Its PAW file is pslibrary's, regenerated with an added f projector that was set by agreement with VASP.", "A partly filled 5f shell has several states in r²SCAN, and a calculation can end in one that is up to 0.1 eV per atom above the lowest, with another gap and another ranking of the magnetic orders.", "The moments on plutonium are the spins alone, without the orbital moment, which opposes the spin and is usually as large or larger. The real moments on plutonium, and their order, may be quite different, or they may vanish. With five 5f electrons plutonium's real moment is about 1 μB at most, and with six it is zero, so a larger spin here doesn't mean a larger real moment.", "r²SCAN puts the filled 5f levels of plutonium too high and the empty ones too low, so the real gap may be much wider than r²SCAN's.", "With spin–orbit coupling a gap in r²SCAN+rVV10 is usually too narrow, so it needn't be nearer the real one than the gap without.", "The ground state's values with spin–orbit coupling are our DFT code's without it, plus the changes that VASP finds in r²SCAN, since our DFT code can't add it with our PAW files that hold 4f electrons in the core."], "caution": "Some of these results are doubtful; see the notes after them.", "values": {"magnetic_order_without_4f_moments": "antiferromagnetic", "kind_of_order_is_decided_in_this_method": true, "net_moment_without_4f_moments_μB_per_formula_unit": 0.0, "site_moments_without_4f_moments_μB": {"Pu": [4.7, -4.7]}, "with_spin_orbit": {"sizes_of_spin_moments_without_4f_moments_μB": {"Pu": 4.52}}, "without_it_on_the_same_k_points": {"sizes_of_spin_moments_without_4f_moments_μB": {"Pu": 4.68}}, "list_of_orders_from_another_structure_or_filling": [{"order": "the ground state's order (spins opposed in 2/3 of the Pu–Pu pairs at 8.00 Å and 1/3 at 8.74 Å)", "energy_meV_per_magnetic_atom": -226}, {"order": "spins opposed in 2/3 of the Pu–Pu pairs at 8.00 Å and 2/3 at 8.74 Å", "energy_meV_per_magnetic_atom": -226}, {"order": "parallel spins", "energy_meV_per_magnetic_atom": 0}, {"order": "spins opposed in none of the Pu–Pu pairs at 8.00 Å and all at 8.74 Å", "energy_meV_per_magnetic_atom": 1.3}]}, "structure": {"cell": {"a": 7.997, "c": 22.315}, "sites": [["Tl", "3a", 0, 0, 0], ["Tl", "9e", 0.5, 0, 0], ["Ho", "9d", 0.5, 0, 0.5], ["Pu", "3b", 0, 0, 0.5], ["S", "6c", 0, 0, 0.2328], ["S", "18h", 0.1636, 0.8364, 0.1]], "relaxed_in": "r²SCAN+rVV10", "starting_structure": "a calculated one from the Alexandria database"}, "ground_state": {"method": "r²SCAN+rVV10", "program": "our DFT code", "energy_above_hull_meV_per_atom": 2}, "notes_on_the_results": {"notes": ["By their coarse meshes of k-points, the list's energies can be several meV off.", "Spins are opposed in 2/3 of the Pu–Pu pairs at 8.00 Å and in 1/3 at 8.75 Å. The spins form alternating (101) layers, 6.6 Å apart. With its spins parallel, the net moment is 5.00 μB per formula unit, which counts the spin outside the spheres too.", "This is the lowest state found from six collinear starts. The list's distances and energies, per Pu, are from rougher runs with fewer k-points, on the structure to which parallel spins first relaxed. With the two compared states relaxed and with the full k-points, this state lies 1.5 meV per Pu below parallel spins. In the list, the states at 0 and +1.3 are metals.", "Parallel spins gain 226 meV per Pu on leaving the crystal's symmetry, under which the electrons share a degenerate level's orbitals equally. That comes from filling some of those orbitals rather than others, together with the distortion, and mostly from the filling if the atoms hardly move. The comparison of the orders allows for it.", "Spin–orbit coupling, which the search of orders leaves out, splits an f shell's levels by itself, so the real crystal may gain nothing by distorting.", "The list is from before parallel spins gained 226 meV per Pu, so its differences hold much of that gain, and aren't couplings of the spins.", "The ground state's band edges weren't searched for again with spin–orbit coupling, so its gap with that may be too wide."]}}